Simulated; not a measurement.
{"formula": "Cs3RhCl7", "space_group": "P4/mbm", "property": "electric field gradients and quadrupole couplings", "method": {"name": "r²SCAN+rVV10", "program": "dft", "known_error": "In our tests on 74 crystals, none a known magnet or with a U, 83 quadrupole couplings lay typically 10% from the measured ones, but small ones can be far off, and in four salts with nearly degenerate d orbitals Fe's Mössbauer splittings were mostly 1.6 to 3 times too large."}, "notes": ["The gradients are for atoms at rest. Vzz is the tensor's principal value of largest size. A coupling is the size of eQVzz/h, for the isotope's tabulated quadrupole moment Q (Stone, IAEA, INDC(NDS)-0833, 2021). A site's number counts its element's sites in the structure's order.", "The gradients are those of the magnetic state, whose order, uneven filling of the orbitals or slight distortion can give a site a gradient or an asymmetry that the structure's symmetry forbids. Where it makes a site's atoms differ, the largest is given. An NQR line leaves out the hyperfine field of that order, which would split it.", "The remaining notes are on the crystal's structure and ground state.", "Without a U, the gap in r²SCAN+rVV10 of a compound with moments on an open d shell can be several times too narrow.", "r²SCAN+rVV10 can choose the wrong magnetic order, or give one to a crystal that really has none."], "caution": "The crystal's structure or ground state is in some doubt; see the notes after the results.", "structure": {"cell": {"a": 9.82, "c": 7.085}, "sites": [["Cs", "2a", 0, 0, 0], ["Cs", "4h", 0.1793, 0.6793, 0.5], ["Rh", "2d", 0, 0.5, 0], ["Cl", "2b", 0, 0, 0.5], ["Cl", "4g", 0.1692, 0.6692, 0], ["Cl", "8k", 0.3824, 0.8824, 0.23]], "relaxed_in": "r²SCAN+rVV10", "starting_structure": "a calculated one from the Alexandria database"}, "values": {"sites": {"Cs1": {"Vzz_1e21_V_per_m2": -4.16, "asymmetry": 0.0, "isotope": "133Cs", "quadrupole_coupling_size_MHz": 0.345, "highest_NQR_line_MHz": 0.074}, "Cs2": {"Vzz_1e21_V_per_m2": 3.42, "asymmetry": 0.28, "isotope": "133Cs", "quadrupole_coupling_size_MHz": 0.283, "highest_NQR_line_MHz": 0.06}, "Rh": {"Vzz_1e21_V_per_m2": -22.2, "asymmetry": 0.0}, "Cl1": {"Vzz_1e21_V_per_m2": -0.008, "asymmetry": 0.04, "Vzz_axis": "along c (towards a neighbouring Cs)", "isotope": "35Cl", "quadrupole_coupling_size_MHz": 0.016, "highest_NQR_line_MHz": 0.008}, "Cl2": {"Vzz_1e21_V_per_m2": 22.9, "asymmetry": 0.02, "Vzz_axis": "at right angles to c (towards a neighbouring Rh)", "isotope": "35Cl", "quadrupole_coupling_size_MHz": 45.3, "highest_NQR_line_MHz": 22.7}, "Cl3": {"Vzz_1e21_V_per_m2": 20.3, "asymmetry": 0.35, "Vzz_axis": "towards a neighbouring Rh", "isotope": "35Cl", "quadrupole_coupling_size_MHz": 40.1, "highest_NQR_line_MHz": 20.5}}}, "ground_state": {"method": "r²SCAN+rVV10", "program": "dft", "energy_above_hull_meV_per_atom": 32, "magnetic_order": "antiferromagnetic"}, "notes_on_the_results": {"notes": ["By Löwdin's projections, Cl1's p orbital along the axis of Vzz holds 1.84 electrons, and the two across it 1.85 each on average; Cl2's p orbital along the axis of Vzz holds 1.55 electrons, and the two across it 1.90 each on average; Cl3's p orbital along the axis of Vzz holds 1.56 electrons, and the two across it 1.87 each on average. These counts move charge from anions to cations, so they compare only between sites with like neighbours, and to about 0.03 electron. In our tests such counts followed large changes of a gradient, but not always those of about 10%.", "The remaining notes are on the crystal's structure and ground state.", "The ground state leaves out spin–orbit coupling, which is strong on Rh, and can change or remove the moments, and with them the order and any gap."]}, "run_times": {"this_property": ["r²SCAN+rVV10 single point with electric field gradients (44 atoms, 64 k-points, spin-polarised): 3.8 min on 16 vCPUs (Intel Xeon).", "r²SCAN+rVV10 single point (44 atoms, 64 k-points, spin-polarised): 2.6 min on 16 vCPUs (AMD EPYC).", "Together these used 1.7 vCPU-hours."]}}